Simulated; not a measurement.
{"molecule": "SiCl3(OtBu)", "what": "The cross section and rate for the ionisation of (tert-butoxy)trichlorosilane by electrons, with its polarisability, in the gas", "formula": "C4H9Cl3OSi", "ligands": {"OtBu": "tert-butoxo"}, "about": "Each species is calculated as one molecule in vacuum, in its lowest form found. Molecules are chosen to fill series, and some have never been made.", "series": ["The ions of MCl3(OtBu), in the gas", "The ions of Si(OtBu)X3, in the gas", "The ions of SiCl3X, in the gas", "The ions of SiClₙ(OtBu), in the gas"], "method": {"structure": "The lowest form found of the neutral, a singlet, from starts that the learned potential OrbMol-v2 proposed. It was relaxed in ωB97X-D3(BJ), in PySCF.", "cross_section": "The binary-encounter-Bethe (BEB) model of Kim and Rudd (Phys. Rev. A 50, 3954), a formula with no fitted constant, on the binding and kinetic energies of Hartree–Fock orbitals from PySCF 2.15.1. Those are in def2-TZVP. The level with the largest share (82%) of the orbital that ωB97X-D3(BJ)'s ion lacks is moved to ωB97M-V's vertical ionisation energy, as is any that lies above that, and the others keep Hartree–Fock's energies, which are often too deep. The rates depend strongly on those levels, so they're rougher than the peak. It's the total over all the ions that a collision gives, but leaves out excitation followed by autoionisation. Orbitals of like energies are listed together. Atoms beyond Ne have that basis uncontracted, and SBKJC core potentials, after Huo and Kim (Chem. Phys. Lett. 319, 576). Ionisation from those cores is left out.", "on_G₀W₀'s_levels": "The same sum, on ωB97X-D3(BJ)'s orbitals in that basis, with their binding energies from PySCF's G₀W₀ (density-fitted, by analytic continuation), and with no level moved. Each estimates a band of the photoelectron spectrum, without spin–orbit coupling, though beyond about 20 eV a real band often breaks up into satellites. Levels that DFT puts deeper than 40 eV only keep DFT's energies, and are marked so. A level's make-up is Löwdin's, in the free atoms' orbitals.", "dipole_and_polarisability": "ωB97M-V without its VV10 term, in PySCF, with all electrons in x2c-TZVPPall and diffuse functions. The polarisability is the electronic part alone, from the dipole in small static fields."}, "checks_against_measurements": ["On 13 measured peak cross sections of main-group molecules (etchants, CO2 and halides of Si, Ga, Ge and Sn), BEB on Hartree–Fock's levels is off by a mean of 1.54 Å² (20.6%), and it misses the limits that were set beforehand (20% in values, 50% in their differences, and 85% of those with the right sign). Its mean signed error is -9.8%, and its largest is 3.71 Å². Its differences between related molecules are 38% off, and 10 of the 11 that are clearly not zero have the right sign. On those 13, BEB on G₀W₀'s levels is off by 22.7%, and misses the limits too. On 7 more (alcohols, oxides of nitrogen and C2H2), which are too few to judge, the two are off by 12.5% and 20.6%, or 16.1% and 19.5% with a rough value for SiMe4.", "The rates, and the cross sections away from the peak, aren't checked.", "On 240 measured photoelectron bands up to 20 eV, of 50 small closed-shell molecules with no metal (matched in order), G₀W₀ is off by a mean of 0.24 eV (1.6%) and at most 1.0 eV, which passes the limit of 3% that was set beforehand. On 58 measured first bands of closed shells, many with heavy atoms, G₀W₀ is off by a mean of 0.15 eV (1.3%) and at most 0.5 eV, which passes the limit of 3% that was set beforehand. Radicals' aren't checked.", "On 16 measured polarisabilities (of hydrides, halides, three metallocenes and OsO4), ωB97M-V is off by a mean of 0.31 Å³ (3.6%), which passes the limit of 6% that was set beforehand, as do its trends. It had no case like this one, so this counts as unchecked."], "vertical_ionisation_energy_eV": {"ωB97M-V": 10.75, "PBE0-D3(BJ)": 10.36, "r²SCAN-D4": 10.01, "B2GP-PLYP-D3(BJ)": 10.87, "CCSD(T)": 10.94}, "Hartree–Fock_orbitals_[binding_eV,kinetic_eV,electrons]": [[12.3, 39.6, 2, "moved to the ionisation energy"], [12.4, 25.7, 2], [12.5, 35.3, 2], [13.0, 30.6, 4], [13.5, 25.2, 4], [13.8, 26.2, 2], [14.3, 34.7, 4], [14.4, 30.2, 2], [15.0, 29.6, 2], [15.3, 26.3, 4], [16.0, 27.7, 4], [17.6, 34.4, 2], [17.7, 30.0, 4], [19.1, 31.8, 2], [22.1, 41.1, 2], [25.9, 35.0, 4], [29.5, 38.2, 2], [30.0, 15.5, 4], [31.1, 13.9, 2], [37.6, 67.3, 2], [306.2, 435.9, 8], [559.8, 794.3, 2]], "BEB_cross_section_Å²": {"12 eV": 0.123, "15 eV": 1.53, "20 eV": 6.47, "30 eV": 14.0, "50 eV": 20.7, "70 eV": 22.3, "100 eV": 21.8, "200 eV": 17.4, "500 eV": 10.2, "1000 eV": 6.18}, "its_peak": {"eV": 77, "Å²": 22.3}, "BEB_rate_coefficient_for_Maxwellian_electrons_m³_per_s": {"kT = 2 eV": {"value": 2.3e-16, "with_the_methods'_highest_and_lowest_ionisation_energies": [2.2e-16, 2.7e-16]}, "kT = 3 eV": {"value": 2.6e-15, "with_the_methods'_highest_and_lowest_ionisation_energies": [2.6e-15, 2.8e-15]}, "kT = 5 eV": {"value": 2.2e-14, "with_the_methods'_highest_and_lowest_ionisation_energies": [2.2e-14, 2.3e-14]}, "kT = 10 eV": {"value": 1.4e-13, "with_the_methods'_highest_and_lowest_ionisation_energies": [1.3e-13, 1.4e-13]}}, "on_G₀W₀'s_levels": {"G₀W₀_levels_[binding_eV,kinetic_eV,electrons,make-up]": [[11.1, 46.6, 2, "38% O 2p, 30% Cl 3p"], [11.5, 42.3, 2, "39% Cl 3p, 27% C 2p"], [11.7, 25.5, 2, "99% Cl 3p"], [12.2, 29.3, 4, "74% Cl 3p"], [12.6, 28.0, 2, "75% Cl 3p"], [12.8, 24.0, 2, "90% Cl 3p"], [12.9, 28.2, 2, "65% Cl 3p"], [13.2, 34.8, 4, "41% C 2p, 25% H 1s"], [13.6, 29.3, 2, "51% C 2p, 37% H 1s"], [14.1, 30.6, 2, "41% C 2p, 24% H 1s"], [14.4, 27.7, 4, "38% C 2p, 27% Cl 3p"], [14.9, 25.6, 4, "39% Cl 3p, 26% C 2p"], [16.1, 31.2, 4, "48% C 2p"], [16.5, 29.7, 2, "35% C 2p, 23% Cl 3p"], [17.5, 29.9, 2, "26% C 2p, 26% Cl 3p"], [19.9, 41.2, 2, "36% O 2p"], [22.9, 35.7, 4, "47% C 2s, 31% H 1s"], [25.4, 15.3, 4, "84% Cl 3s"], [25.6, 40.6, 2, "51% C 2s"], [26.3, 14.1, 2, "71% Cl 3s"], [31.8, 66.6, 2, "63% O 2s"], [280.2, 435.5, 8, "99% C 1s", "DFT's"], [523.4, 793.7, 2, "100% O 1s", "DFT's"]], "BEB_cross_section_Å²": {"12 eV": 0.139, "15 eV": 2.43, "20 eV": 8.29, "30 eV": 16.8, "50 eV": 23.8, "70 eV": 25.2, "100 eV": 24.5, "200 eV": 19.3, "500 eV": 11.2, "1000 eV": 6.77}, "its_peak": {"eV": 74, "Å²": 25.2}, "BEB_rate_coefficient_for_Maxwellian_electrons_m³_per_s": {"kT = 2 eV": 3.3e-16, "kT = 3 eV": 3.5e-15, "kT = 5 eV": 2.8e-14, "kT = 10 eV": 1.6e-13}, "agreement": "Its first level, at 11.14 eV, is 4% above ωB97M-V's vertical ionisation energy. Its peak is 13% above that on Hartree–Fock's levels, and its rate at kT = 3 eV is 36% above theirs."}, "in_ωB97M-V": {"dipole_moment_D": 2.75, "mean_polarisability_Å³": 17.2}, "atoms_in_ωB97X-D3(BJ)_Å": "Si 0.000 0.000 0.000; Cl -0.626 1.101 -1.594; Cl -1.515 -0.007 1.355; Cl 0.314 -1.902 -0.611; C 2.898 1.551 2.115; C 1.892 1.832 1.002; C 2.578 2.429 -0.225; C 0.761 2.729 1.501; O 1.372 0.531 0.621; H 3.370 2.488 2.448; H 2.396 1.084 2.976; H 3.683 0.869 1.756; H 1.852 2.610 -1.031; H 3.055 3.386 0.035; H 3.352 1.741 -0.599; H 0.015 2.907 0.711; H 1.168 3.706 1.806; H 0.256 2.277 2.367", "run_times": ["ωB97X-D3(BJ) relaxations of a neutral species, with its vibrations, and its single points in four functionals and with spin–orbit coupling, and its ions at that structure, its Hartree–Fock orbitals and its dipole in small fields, in PySCF (18 atoms): 1,261 s on 8 vCPUs (AMD EPYC).", "ωB97X-D3(BJ) single points of a neutral and its cation, with the neutral's Hartree–Fock orbitals and G0W0 levels, in PySCF (18 atoms): 142 s on 8 vCPUs (AMD EPYC)."]}